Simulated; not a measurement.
{"fragment": "CH3C(CH)CC(CH)CH3", "formula": "C7H8", "face": "Ru(10-11)", "about": "Part of a network of reactions for the thermal atomic layer deposition of Ru on itself. The slab was cut from the crystal at rev-vdW-DF2's lattice (a = 2.711, c = 4.276 Å), and is 6.5 Å thick, with its lowest 50% of atoms held. In rev-vdW-DF2 its surface energy is 10% above that of the lowest face that was tried, (0001). In rev-vdW-DF2's tests of this slab with Cl, CO and an adatom, a finer k-mesh than the energies' moved an energy of adsorption by up to 0.02 eV (1.0%), a wider cell (where the site was the same) by 0.008 eV (0.4%), and more held layers by 0.09 eV (4.8%), where the percentages are of those energies' mean size.", "method": "Plane-wave PAW DFT. rev-vdW-DF2 made the structures and vibrations, from starts that learned potentials proposed, and r²SCAN+rVV10, optB88-vdW and RPBE are single points on those structures. optB88-vdW is close kin to rev-vdW-DF2, so their agreement shows little, and RPBE has no dispersion, so it binds large fragments too weakly. A star marks what is adsorbed. Each fragment is alone in its cell on a clean face, where a film that grows is crowded and rough. Energies are electronic, with no zero-point energy unless they say so. The slab is Ru56, with its lowest 28 atoms held, in a cell of 0.93 nm² by 25 Å, with a dipole correction. Its k-mesh is 2×2 shifted for structures and 3×3 for energies, which are extrapolated from a Gaussian smearing of 0.2 eV. Each energy had a search for lower electronic states. rev-vdW-DF2's also tested for a magnet, and the other methods have spin only where it found one. Free molecules and solids were relaxed in rev-vdW-DF2 too, in cells and meshes of their own, and each method has one cutoff for them and the slab. Atoms count as bonded within 1.22 times the sum of their covalent radii plus 0.1 Å, and hollows of different stacking aren't told apart. Wavenumbers are with the slab held still, so by the reduced mass the stretch of a bond to one of its atoms is too low, by up to about half where that atom is much the lighter.", "search": "The learned potential PET-MAD relaxed 112 starts, which were made by docking it at random sites. It then tried 96 changes to the lowest. Another learned potential relaxed 144 more starts. DFT relaxed 5 of the proposed structures.", "known_errors": ["Against 9 binding energies of H, O and small molecules on Ru, Rh and Ir, derived from measurements, the mean absolute error was 0.33 eV (29% of the mean size) in rev-vdW-DF2, 0.49 (43%) in r²SCAN+rVV10, 0.33 (29%) in optB88-vdW and 0.29 (25%) in RPBE. In rev-vdW-DF2, all of them were too strong. RPBE's error is mostly that of NH₃ and two alkanes, which it binds too weakly or not at all. In rev-vdW-DF2, 7 differences between them of over 0.2 eV (0.61 on average) were 25% off, and 100% had the right sign. So rev-vdW-DF2 missed our pass mark (0.2 eV and 25%, with differences under 50% off and 85% right in sign). Trends between faces are barely tested. No measured case had a halogen, a precursor or a large ligand, or was on Mo or a compound.", "A random 75 early fragments were searched again, about three times as hard and from another seed. In rev-vdW-DF2 that found a state over 0.1 eV lower (3% of a mean formation energy) in 6 of them, by at most 0.8 eV. The larger ones among them had had about 50 to 65 starts on PET-MAD, where later ones have 112."], "first_starts_that_became_something_else_on_PET-MAD": {"cyclo[C(CH3)CC(CH3)CHCH]*": 4, "CH3C(C)CHC(CH)CH3*": 2, "CH3C(CH)C(CH)CCH3*": 2, "CH3C(C)CC(CH)CH3* + H*": 2, "others": 2}, "formation_energy_eV": {"reaction": "7 CH4(g) → CH3C(CH)CC(CH)CH3* + 10 H2(g)", "rev-vdW-DF2": 4.38, "r²SCAN+rVV10": 4.89, "optB88-vdW": 4.6, "RPBE": 6.94, "range": "2.56 eV, 49% of their mean size (0.51 eV without RPBE)", "signs": "agree"}, "in_rev-vdW-DF2": {"bonded": "C to 3 Ru (×3); C to 1 Ru (×2)", "bonds_to_the_slab_Å": {"C1–Ru(s)": [2.02, 2.19, 2.48], "C3–Ru(s)": [2.24], "C8–Ru(s)": [2.09, 2.39, 2.4], "C9–Ru(s)": [2.23], "C10–Ru(s)": [2.02, 2.2, 2.45]}, "own_bonds_Å": {"C1–C3": 1.44, "C3–C4": 1.52, "C3–C8": 1.46, "C8–C9": 1.47, "C9–C10": 1.44, "C9–C12": 1.52}, "bader_charge_e": -0.99, "bader_charges_e": {"C1": -0.37, "C3": -0.07, "C4": 0.03, "C8": -0.28, "C9": -0.07, "C10": -0.37, "C12": 0.03}, "work_function_eV": {"clean": 5.2, "with_it": 4.23}, "d_band_centre_of_the_bonded_atoms_when_clean_eV": -1.38, "largest_move_of_a_slab_atom_Å": 0.11, "wavenumbers_cm-1": "67 106 127 131 231 246 289 314 333 359 367 377 476 508 556 627 662 714 716 801 884 977 982 988 996 1047 1082 1221 1223 1272 1283 1344 1358 1413 1422 1441 1460 2754 2778 2946 2954 3013 3020 3027 3041", "poses_and_their_eV_above_it_on_the_structures_mesh": [["C to 3 Ru (×3); C to 1 Ru (×2)", 0.0], ["C to 2 Ru (×2); C to 1 Ru (×2); C to 3 Ru", 0.07], ["C to 2 Ru (×3)", 0.11], ["C to 2 Ru (×2); C to 1 Ru (×2); C to 3 Ru", 0.3], ["C to 2 Ru (×3); C to 1 Ru", 0.32]], "structure_Å": "C1 0.00 0.00 1.46; H2 0.22 -0.93 2.03; C3 0.42 1.21 2.13; C4 1.22 1.01 3.40; H5 0.69 1.42 4.27; H6 2.21 1.47 3.35; H7 1.37 -0.07 3.58; C8 0.05 2.50 1.57; C9 0.44 3.80 2.12; C10 0.02 5.01 1.45; H11 0.26 5.94 2.02; C12 1.27 4.00 3.37; H13 2.24 3.49 3.32; H14 0.74 3.63 4.26; H15 1.47 5.07 3.52; Ru(s) -1.03 -0.21 -0.27; Ru(s) 1.28 1.11 0.06; Ru(s) 1.20 -1.62 0.02; Ru(s) -1.00 2.50 -0.24; Ru(s) 1.28 3.88 0.05; Ru(s) -1.03 5.20 -0.27; Ru(s) 1.20 6.61 0.02"}, "run_times": ["a search for a fragment's poses with the learned potential PET-MAD (71 atoms): 641 s on 16 vCPUs (Intel Xeon).", "relaxations with a learned potential, and not DFT (71 atoms): 24 s on one shared H100.", "rev-vdW-DF2 relaxation of a slab, 6 runs (56 to 71 atoms): 27 to 169 s each on 16 vCPUs (AMD EPYC, Intel Xeon).", "rev-vdW-DF2 single point on a slab, with a search for lower electronic states, 4 runs (56 to 71 atoms): 19 to 386 s each on 16 vCPUs (AMD EPYC).", "r²SCAN+rVV10 single point on a slab, with a search for lower electronic states, 2 runs (56 to 71 atoms): 107 to 126 s each on 16 vCPUs (AMD EPYC).", "optB88-vdW single point on a slab, with a search for lower electronic states, 2 runs (56 to 71 atoms): 68 to 102 s each on 16 vCPUs (Intel Xeon).", "RPBE single point on a slab, with a search for lower electronic states, 2 runs (56 to 71 atoms): 29 to 31 s each on 16 vCPUs (AMD EPYC).", "rev-vdW-DF2 force constants of an adsorbate by finite differences in the DFT code, 3 runs (71 atoms): 444 to 574 s each on 16 vCPUs (AMD EPYC, Intel Xeon)."]}